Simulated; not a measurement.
{"formula": "Mo3PtB3", "space_group": "Cmcm", "property": "plasma frequency and Fermi velocity", "method": {"name": "r²SCAN", "program": "The DFT code and BoltzTraP2 26.3.1", "known_error": "In our tests on 28 metals, its plasma frequencies missed the measured ones by 13% in the median and were mostly too high, most of all in the magnets Fe and FeSn, at 1.7 and 2.6 times the measured."}, "notes": ["BoltzTraP2 interpolated the bands from 574 irreducible k-points. The sums over the Fermi surface are at 300 K, without spin–orbit coupling. The plasma frequency is Drude's, unscreened. All electrons are taken to have one mean free path λ, which isn't calculated. Correlations that make electrons heavier are left out."], "values": {"plasma_frequency_eV": 3.75, "rms_fermi_velocity_1e5_m_per_s": 4.04, "resistivity_times_mean_free_path_1e-16_ohm_m2": 15.2, "lowest_plasma_frequency_eV": 3.42, "highest_plasma_frequency_eV": 4.04, "resistivity_times_mean_free_path_along_best_axis_1e-16_ohm_m2": 13.8, "resistivity_times_mean_free_path_along_worst_axis_1e-16_ohm_m2": 18.0}, "structure": {"cell": {"a": 3.209, "b": 8.684, "c": 11.197}, "sites": [["Mo", "4c", 0, 0.0024, 0.25], ["Mo", "8f", 0, 0.2824, 0.6178], ["Pt", "4a", 0, 0, 0], ["B", "4c", 0, 0.2961, 0.25], ["B", "8f", 0, 0.4061, 0.1135]], "relaxed_in": "r²SCAN", "starting_structure": "a calculated one from the Open Quantum Materials Database"}, "ground_state": {"method": "r²SCAN", "program": "dft", "energy_above_hull_meV_per_atom": 66, "magnetic_order": "none"}, "notes_on_the_results": {"notes": ["The plasma frequency is 4.04 eV along c, 3.76 along a and 3.42 along b, with a root mean square of 3.75. On their own k-mesh, these sums have 0.37 states per eV and atom at the Fermi level.", "The resistivity times λ is 13.8 × 10⁻¹⁶ Ω m² along c, 14.5 along a and 18.0 along b, with a harmonic mean of 15.2."]}, "run_times": {"this_property": ["r²SCAN single point with band energies, 5 runs (14 atoms, 288 k-points): from 8 s (bands at 96 k-points) to 17 s (bands at 574 k-points) on 16 vCPUs (AMD EPYC), summing to 69 s.", "BoltzTraP2, band interpolation and Boltzmann transport, 3 runs (14 atoms): from 4 s (8 bands, 96 irreducible k-points) to 6 s (10 bands, 574 irreducible k-points) on 4 vCPUs (AMD EPYC), summing to 15 s.", "Together these used 19 vCPU-minutes."]}}